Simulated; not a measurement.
{"formula": "Zr6In2N", "space_group": "Fm-3m", "property": "optical response and colour of a metal", "method": {"name": "r²SCAN", "program": "dft", "known_error": "In our tests on 21 metals, its reflectance near 633 nm missed the measured one by 4 percentage points in the median, but by 19 to 28 in copper, TiN and AuAl₂, and in an earlier test by 38 in VN."}, "notes": ["The spectrum is that of independent particles, without local fields or spin–orbit coupling. The free electrons' damping isn't calculated, but taken as 0.1 eV. The transitions between bands are smeared by 0.1 eV, and their lifetimes, which would smooth peaks and dips, are left out.", "A reflectance is a flat surface's at normal incidence, and the colour is that of its mirror reflection in daylight. They and ε are means over polarisations. The film is free-standing and has that mean ε, and the sunlight is AM1.5G. The sphere is far smaller than the wavelength, and a value for a range is a mean over photon energy. The dip is the lowest clear local minimum from 390 to 750 nm, and its place is only rough.", "These are the figures of the magnetic order that is given, and can change much with that order. The plasma energy and colour can be far off if the moments are false.", "The lowest plasmon is taken as the first energy at which ε₁ rises through zero with an ε₂ under 2, or under 5 if that zero is sharp. The strongest peak of energy loss can lie far higher. Over 8 eV ε₁ often grazes zero, so the plasmon can be many eV wide, and another zero could have counted. Its energy hasn't been tested against measurement."], "caution": "The crystal's structure or ground state is in some doubt; see the notes after the results.", "structure": {"cell": {"a": 9.006}, "sites": [["Zr", "24e", 0.2526, 0, 0], ["In", "8c", 0.25, 0.25, 0.25], ["N", "4a", 0, 0, 0]], "relaxed_in": "r²SCAN", "starting_structure": "a calculated one from the Alexandria database"}, "values": {"unscreened_plasma_energy_of_free_electrons_eV": 1.97, "lowest_plasmon_eV": 15.03, "interband_onset_eV": null, "reflectance_percent": {"450 nm": 55, "550 nm": 49, "633 nm": 44, "650 nm": 43}, "permittivity_at_633_nm": {"ε1": 7.9, "ε2": 15}, "dip_in_reflectance": {"wavelength_nm": 670, "reflectance_percent": 42}, "interband_ε2": {"0.5 eV": 67, "0.75 eV": 69, "1 eV": 30, "1.25 eV": 32, "1.5 eV": 16, "2 eV": 16, "3 eV": 15, "5 eV": 8.1}, "colour_CIELAB": {"L*": 75, "a*": -1, "b*": -6, "C*": 6}, "sunlight_absorbed_by_an_opaque_piece_percent": 45, "daylight_through_a_10_nm_film_percent": 24, "absorption_of_a_small_sphere_in_water_um2_per_um3": {"400 to 700 nm": 13, "700 to 1350 nm": 6.7}, "mean_interband_ε2_from_800_to_2500_nm": 43}, "ground_state": {"method": "r²SCAN", "program": "dft", "energy_above_hull_meV_per_atom": 79, "magnetic_order": "ferromagnetic", "kind_of_order_is_decided_in_this_method": false}, "notes_on_the_results": {"notes": ["The mean ε₁ first rises through zero at 0.28 eV, but with an ε₂ of 113 that is too damped to count as a plasmon. The lowest zero that is sharp, or has little loss, is the plasmon at 15.03 eV.", "Up to 8 eV, the mean ε₂ of the transitions between bands has local peaks of 21 at 2.6 eV and 10 at 6.4 eV. It is already over 1 at 0.3 eV, the lowest energy that is looked at, so no onset is given. A clear window, in which it stays under 1 just above the plasmon, is looked for only where the plasmon lies under 5 eV.", "Between 0.5 and 5 eV, a small sphere of it in water absorbs with its most prominent peak at 4.00 eV, where its cross-section for each volume is 47 μm² per μm³ and ε is −0.21 + 7.6i. The sphere's plasmon needs ε₁ near −3.5 and a small ε₂.", "The remaining notes are on the crystal's structure and ground state.", "The magnetic order is undecided, since the lowest states are too close to rank with confidence. DFT often gives a metal weak moments that the real one lacks, so this one's may not be real."]}, "run_times": {"this_property": ["r²SCAN single point with independent-particle optics (9 atoms, 8×8×8 k-mesh, 83 empty bands, spin-polarised): 11 min on 4 vCPUs (AMD EPYC)."]}}